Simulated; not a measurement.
{"formula": "Hf2Fe5GaB2", "space_group": "Pbam", "property": "magnetocrystalline anisotropy and orbital moments", "method": {"name": "r²SCAN with spin–orbit coupling, in the projected form, by second variation, summed by tetrahedra, without the spins' canting", "program": "dft", "known_error": "On 20 ferromagnetic metals in our tests, given their measured structures and orders, it had the measured easy direction for 16 and the anisotropy constant within a factor of two for 10, but another order can reverse its sign. r²SCAN has no unique form for spins that can tilt. On 60 random magnets with small cells, in the DFT code but with smearing, older PAW data and coarser k-meshes, the spin–orbit part in its multicollinear form, which we trust less, differed from the projected form's by a median of 21%, and had the other sign for 6."}, "notes": ["In the calculated order, spins are parallel out to 2.48 Å, and opposed in all of the Fe1–Fe2 pairs at 2.53 Å and in none of the Fe2–Fe3 pairs at 2.59 Å. An element's sites are numbered as they come in the structure. The real crystal's pattern can be another.", "With so heavy an element, second variation can be a third off a self-consistent result.", "The remaining notes are on the crystal's structure and ground state.", "r²SCAN puts the magnetic metals Cr, Fe and Co too low in energy beside many of their compounds, so one that has been made can seem unstable, most of all where that element is among its competing phases.", "r²SCAN can give a metal moments that are too large, or that the real one lacks, and can choose the wrong order."], "caution": "The crystal's structure or ground state is in some doubt; see the notes after the results.", "values": {"anisotropy_constant_MJ_per_m3": 0.93, "anisotropy_energy_meV_per_magnetic_atom": 0.14, "easy_axis": "c", "hard_axis": "b", "direction_is_clear_of_the_k_point_error": true, "orbital_moments_μB": {"spins along c": {"Hf": -0.003, "Fe1": 0.022, "Fe3": 0.052, "Fe2": 0.051, "Ga": -0.004}, "spins along a": {"Hf": -0.01, "Fe1": 0.026, "Fe3": 0.056, "Fe2": 0.034, "Ga": -0.003}}}, "structure": {"cell": {"a": 8.508, "b": 8.865, "c": 3.132}, "sites": [["Hf", "4g", 0.1888, 0.1618, 0], ["Fe", "2b", 0, 0, 0.5], ["Fe", "4h", 0.0484, 0.7181, 0.5], ["Fe", "4h", 0.2216, 0.4179, 0.5], ["Ga", "2c", 0, 0.5, 0], ["B", "4g", 0.1115, 0.8738, 0]], "relaxed_in": "r²SCAN", "starting_structure": "a calculated one from the Alexandria database"}, "ground_state": {"method": "r²SCAN", "program": "dft", "energy_above_hull_meV_per_atom": 157, "magnetic_order": "antiferromagnetic", "kind_of_order_is_decided_in_this_method": false}, "notes_on_the_results": {"notes": ["Spin–orbit coupling is added to the collinear state by second variation. In r²SCAN the spin moments within atomic spheres are Hf ±0.06, Fe1 ±1.14, Fe3 ±1.90, Fe2 ±1.84, Ga ±0.04 μB.", "The easiest direction is c. Spins along a cost 0.136 meV per magnetic atom more, and along b, the hardest, 0.158. The barrier between the first two is K = 0.93 MJ/m³, to within about 0.03 from the k-points and how they are summed.", "In meV per magnetic atom, the energy along a less that along c is made of +0.136 from spin–orbit coupling in second variation with smearing, −0.004 from removing the smearing and +0.004 from the dipolar fields between the atoms (without a sample's shape). Half the change in each element's spin–orbit energy is Hf +0.049, Fe +0.110, Ga −0.023, B +0.000. That splits what two elements cause together equally between them, and would add up to the first part if second order were exact.", "Orbital moments are means over a site's atoms, projected on orthogonalised (Löwdin) atomic orbitals, in second variation, and positive where parallel to the atom's spin.", "The dipolar part is summed over the spin density of the run without spin–orbit coupling. It leaves out each atom's field on itself, taking an atom to be all the points that lie nearest to it. With touching spheres as the atoms, it would be +0.005 meV per magnetic atom, in place of +0.004.", "In its projected form, r²SCAN sees the spin density only along the direction that is being tested, so a tilt of the spins away from that direction has no exchange field. Symmetry lets the spins cant when they lie along some of these directions. The projected form leaves out the energy of that canting, which can exceed the whole anisotropy, and reverse its sign.", "The finest k-mesh has 1,296 points. The directions' energies are summed on it by tetrahedra, which have no smearing but converge more slowly with the k-mesh. The density, the spin and orbital moments and the elements' shares have a Gaussian smearing of 0.1 eV. The PAW data and the cutoff, of 561 eV, are the defaults of the DFT code.", "The anisotropy is for 0 K, and includes the dipolar energy. We haven't tested the orbital moments against measurements. The anisotropy belongs to the distorted crystal, and can be quite different in space group P4/mbm, with which the relaxation began.", "The remaining notes are on the crystal's structure and ground state.", "The crystal's relaxation began in space group P4/mbm with 20 atoms in the primitive cell, and didn't keep that symmetry.", "The magnetic order is undecided, since the lowest states are too close to rank with confidence.", "Against the structure on which the magnetic orders were first compared, the lowest one's relaxation strains the crystal by up to 3.0% and shifts atoms by up to 0.16 Å."]}, "run_times": {"this_property": ["r²SCAN single point (20 atoms, 162 k-points, spin-polarised): 53 s on 8 vCPUs (Intel Xeon).", "NumPy and SciPy, dipolar sum over the spin density: 9 s on 8 vCPUs (Intel Xeon).", "r²SCAN single point with force-theorem magnetic anisotropy, continued from the converged state (20 atoms, 162 k-points, 1,296-point k-mesh for the non-self-consistent bands, spin-polarised): 11 min on 8 vCPUs (Intel Xeon).", "Together these used 96 vCPU-minutes."]}}